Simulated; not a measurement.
{"formula": "Sc5CoIr4", "space_group": "P4/mmm", "property": "Bader charges", "method": {"name": "r²SCAN, with Bader's analysis of the density", "program": "our DFT code", "known_error": "In our tests on over 100 crystals, our DFT code's and VASP's mean charges of an element differed by 0.01 e in the median, and by about 0.3 e at most, in perchlorates, where our DFT code's match a calculation with all the electrons."}, "notes": ["Sites are numbered by element in the order of the structure's list, and are given only where an element's atoms differ by 0.05 e or more.", "A Bader charge is not an oxidation state: in a salt it's usually smaller, and in an alloy it also counts how the atoms share the space.", "Our own script averages the atoms' charges, and gives any maximum of the density on a bond between two like atoms of a non-metal or metalloid to those atoms.", "Electrons between the atoms, as in an electride, count as an atom's unless the density has a maximum there.", "The values leave out spin–orbit coupling.", "The remaining notes are on the crystal's structure and ground state.", "r²SCAN puts the magnetic metals Cr, Fe and Co too low in energy beside many of their compounds, so one that has been made can seem unstable, most of all where that element is among its competing phases.", "r²SCAN can give a metal moments that are too large, or that the real one lacks, and can choose the wrong order."], "values": {"mean_charges_e": {"Sc": 1.59, "Co": -1.26, "Ir": -1.68}, "charges_of_unlike_sites_e": {"Sc1": 1.63, "Sc2": 1.63, "Sc3": 1.54, "Ir1": -1.64, "Ir2": -1.71}, "mean_basin_volumes_Å3": {"Sc": 9.7, "Co": 19.8, "Ir": 23.9}}, "structure": {"cell": {"a": 3.183, "c": 16.175}, "sites": [["Sc", "1a", 0, 0, 0], ["Sc", "2g", 0, 0, 0.2019], ["Sc", "2g", 0, 0, 0.4034], ["Co", "1d", 0.5, 0.5, 0.5], ["Ir", "2h", 0.5, 0.5, 0.1008], ["Ir", "2h", 0.5, 0.5, 0.3027]], "relaxed_in": "r²SCAN", "starting_structure": "a calculated one from the Alexandria database"}, "ground_state": {"method": "r²SCAN", "program": "our DFT code", "energy_above_hull_meV_per_atom": 15, "magnetic_order": "ferromagnetic"}, "run_times": {"this_property": ["Our DFT code, r²SCAN single point with Bader charges (10 atoms, 968 k-points, spin-polarised): 40 s on 16 vCPUs (AMD EPYC)."]}}